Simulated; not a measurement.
{"property": "migration barrier of a dopant or an impurity", "host": "HfZrO4", "host_structure": "ordered ferroelectric", "guest": "Br", "defect": "interstitial Br", "charge": -1, "unpaired_electrons": 0, "choice_of_charge": "A rough first look in r²SCAN tried the charges +1 and −1. This one was taken as the lowest of those over part of the gap. It needn't be the stable one at a given Fermi level.", "definition": "The highest point of the lowest path that was found on which the guest can travel without end in at least one direction, counted from the defect's lowest form (a form is a relaxed local minimum), at a fixed charge and spin. As for diffusion in equilibrium, the path needn't pass through that form, though a guest that starts there has to get out of it first. The guest may take a host atom's site while that atom stays beside it (within 3.3 Å for the lowest form, unless the path has a lower one, and about 4.7 Å on the way, or 0.3 Å more in the larger cell). It leaves out the energy to form the defect, and any trapping at others.", "method": "Plane-wave PAW DFT in our DFT code, on the host's r²SCAN lattice, with the supercell fixed and all atoms free. Forms were relaxed from many starts and joined by climbing-image elastic bands, in r²SCAN at 420 eV, in 96 sites with one mean-value k-point. The search then went on from its low forms and hops in 240 sites with the Γ point. In all it took 240 relaxations and 207 bands in r²SCAN. r²SCAN's barrier is from single points on the deciding structures, at 520 eV with one mean-value k-point. HSE06's adds to each of those the change from r²SCAN to HSE06 in the 96-site cell, where both relaxed the forms and the bands. HSE06 had no search of its own. The barrier has no spin polarisation. Single points at 420 eV, with the searches' k-points, then tested the lowest form and the highest saddle against r²SCAN's triplet and, if that lay under 2.5 eV above, against a start with opposite spins. Warnings about magnetism can come from those. A charged cell has a uniform background, and no correction, which would nearly cancel in a barrier. There is no zero-point, thermal, spin–orbit or added dispersion term.", "known_errors": "Against measured barriers of interstitials, r²SCAN missed 13 in covalent semiconductors, mostly silicon, by 0.11 eV on average (at worst 0.75 too low); 5 of H, Li and He in TiO₂, SnO₂ and In₂O₃ by 0.42 eV on average (at worst 1.15 too low); and 10 loosely measured ones, most in nitrides, by 0.43 eV on average (at worst 1.15 too low). HSE06 did about as well. None was of a halogen or in HfO₂, ZrO₂ or Al₂O₃, and a measured barrier can include trapping or be along a harder direction. The search can miss a lower form or path. A second one, with other random starts and twice the effort, moved 3 of 97 barriers by over 0.1 eV. VASP, on the same structures, came within 0.02 eV of 18 r²SCAN barriers of closed-shell defects in hosts with a gap, on average, and 0.11 at worst.", "doubts": ["Some of these results are doubtful; see the notes after them."], "migration_barrier_eV": {"r2SCAN": 1.23, "HSE06": 1.13}, "r2SCAN_barrier_is_for_travel": "along [1 0 0]", "directions": {"about": "These are r²SCAN's as relaxed, and those by extent count from form A. Directions and planes are in the conventional cell, and stand for their equivalents, which together may span more dimensions than one path does. All but the lowest had a lighter search, and so are upper bounds.", "r2SCAN_barriers_by_extent_of_travel_eV": {"along [1 0 0]": 1.23, "within the (0 1 0) plane": 1.33, "in all three dimensions": 2.2}, "if_it_never_rests_on_a_host_site": {"r2SCAN_barrier_eV": 0.86, "from_a_form_whose_r2SCAN_energy_is_eV": 0.46, "which_is": "Br 0.7 Å from a site of O, with a displaced O atom 2.5 Å from it. Nearest to the guest are 2 Hf at 2.46 to 2.48 Å, 9 O at 2.53 to 3.01 Å and 2 Zr at 2.69 to 2.84 Å."}}, "path": {"about": "Structures and energies here are r²SCAN's as relaxed, before the final single points, and energies count from form A. A letter stands for all of a form's copies by symmetry, and a hop may be taken either way. Up to five of the lowest forms are listed, with those on the path. Other atoms than those named may lie well off their sites.", "forms": {"A": {"r2SCAN_energy_eV": 0.0, "is": "Br 0.5 Å from a site of O, with a displaced O atom 3.0 Å from it. Nearest to the guest are 2 Hf at 2.47 to 2.57 Å, 1 Zr at 2.62 Å, 10 O at 2.67 to 3.04 Å and 1 Zr at 3.07 Å."}, "B": {"r2SCAN_energy_eV": 0.12, "is": "Br 0.5 Å from a site of O, with a displaced O atom 3.0 Å from it. Nearest to the guest are 2 Zr at 2.48 to 2.60 Å, 1 Hf at 2.61 Å, 10 O at 2.68 to 3.09 Å and 1 Hf at 3.06 Å."}, "C": {"r2SCAN_energy_eV": 0.23, "is": "Br 0.4 Å from a site of O, with a displaced O atom 2.9 Å from it. Nearest to the guest are 2 Zr at 2.46 to 2.53 Å, 7 O at 2.61 to 2.99 Å and 1 Hf at 2.64 Å."}, "D": {"r2SCAN_energy_eV": 0.28, "is": "Br on a site of O, with a displaced O atom 2.9 Å from it. Nearest to the guest are 2 Zr at 2.53 to 2.56 Å, 1 Hf at 2.59 Å and at least 9 O at 2.67 to 3.09 Å."}, "E": {"r2SCAN_energy_eV": 0.46, "is": "Br 0.7 Å from a site of O, with a displaced O atom 2.5 Å from it. Nearest to the guest are 2 Hf at 2.46 to 2.48 Å, 9 O at 2.53 to 3.01 Å and 2 Zr at 2.69 to 2.84 Å."}, "F": {"r2SCAN_energy_eV": 0.52, "is": "Br between the sites. Nearest to the guest are 1 Hf at 2.47 Å, 7 O at 2.55 to 2.80 Å, 2 Zr at 2.56 to 2.61 Å, 1 O at 3.03 Å and 2 Zr at 3.07 Å."}, "G": {"r2SCAN_energy_eV": 0.54, "is": "Br 0.7 Å from a site of O, with a displaced O atom 2.5 Å from it. Nearest to the guest are 2 Zr at 2.47 to 2.50 Å, 9 O at 2.53 to 3.02 Å and 2 Hf at 2.68 to 2.81 Å."}, "H": {"r2SCAN_energy_eV": 0.59, "is": "Br between the sites. Nearest to the guest are 1 Zr at 2.48 Å, 8 O at 2.52 to 2.99 Å, 2 Hf at 2.54 to 2.62 Å and 2 Hf at 3.06 to 3.09 Å."}, "I": {"r2SCAN_energy_eV": 0.65, "is": "Br 0.8 Å from a site of O, with a displaced O atom 2.7 Å from it. Nearest to the guest are 1 Hf at 2.46 Å, 2 Zr at 2.57 to 2.67 Å, 7 O at 2.62 to 2.98 Å and 1 Hf at 2.70 Å."}, "J": {"r2SCAN_energy_eV": 0.68, "is": "Br 0.8 Å from a site of O, with a displaced O atom 2.8 Å from it. Nearest to the guest are 1 Zr at 2.46 Å, 2 Hf at 2.54 to 2.67 Å, 7 O at 2.60 to 2.97 Å and 1 Zr at 2.74 Å."}, "K": {"r2SCAN_energy_eV": 0.92, "is": "Br on a site of O, with a displaced O atom 4.0 Å from it. Nearest to the guest are 2 Hf at 2.45 to 2.49 Å, 1 Zr at 2.55 Å and 8 O at 2.62 to 2.97 Å."}}, "hops": [{"hop": 1, "between": ["A", "K"], "largest_moves": "O by 1.4 Å and O by 1.2 Å", "r2SCAN_energies_along_it_eV": [0.0, 0.08, 0.33, 0.81, 0.99, 0.92]}, {"hop": 2, "between": ["K", "I"], "largest_moves": "O by 1.1 Å and Br by 0.8 Å", "r2SCAN_energies_along_it_eV": [0.92, 1.07, 1.04, 0.76, 0.65]}, {"hop": 3, "between": ["F", "I"], "largest_moves": "O by 1.2 Å and Br by 0.9 Å", "r2SCAN_energies_along_it_eV": [0.52, 0.66, 0.89, 0.74, 0.65]}, {"hop": 4, "between": ["F", "G"], "largest_moves": "O by 1.8 Å and Br by 1.3 Å", "r2SCAN_energies_along_it_eV": [0.52, 0.64, 0.82, 1.07, 0.87, 0.66, 0.54]}, {"hop": 5, "between": ["B", "G"], "largest_moves": "O by 2.1 Å", "r2SCAN_energies_along_it_eV": [0.12, 0.23, 0.6, 0.83, 0.69, 0.61, 0.54]}, {"hop": 6, "between": ["B", "J"], "largest_moves": "O by 2.2 Å, O by 1.3 Å and Br by 1.2 Å", "r2SCAN_energies_along_it_eV": [0.12, 0.25, 0.57, 1.03, 1.06, 1.14, 1.23, 0.91, 0.68], "is_the_highest": true}, {"hop": 7, "between": ["H", "J"], "largest_moves": "O by 1.2 Å and Br by 0.8 Å", "r2SCAN_energies_along_it_eV": [0.59, 0.71, 0.93, 0.77, 0.68]}, {"hop": 8, "between": ["H", "E"], "largest_moves": "O by 1.8 Å and Br by 1.3 Å", "r2SCAN_energies_along_it_eV": [0.59, 0.66, 0.75, 1.0, 0.79, 0.56, 0.46]}, {"hop": 9, "between": ["E", "A"], "largest_moves": "O by 2.1 Å", "r2SCAN_energies_along_it_eV": [0.46, 0.51, 0.67, 0.85, 0.54, 0.11, 0.0]}], "a_sequence_of_hops_that_repeats": [1, 2, 3, 4, 5, 6, 7, 8, 9], "at_the_highest_saddle": "Nearest to the guest are 2 Zr at 2.45 to 2.57 Å, 1 Hf at 2.49 Å, 9 O at 2.63 to 3.07 Å and 1 Hf at 2.86 Å."}, "r2SCAN_as_relaxed_by_sites_in_the_supercell_eV": {"96": 1.21, "240": 1.23, "96, for the larger cell's form and saddle": 1.21}, "structures": {"about": "The cells are the host's r²SCAN ones. The atoms are those within 4.5 Å of the guest, in Å from it, as r²SCAN relaxed them. The saddle needn't lie beside the lowest form.", "space_group": "Pc (7)", "conventional_cell_ang": [[5.079, 0.0, 0.0], [0.0, 5.051, 0.0], [-0.016, 0.0, 5.266]], "supercell_ang": [[10.173, -10.103, -5.266], [-10.173, -10.103, 5.266], [-5.046, -10.103, -10.531]], "lowest_form": ["Br 0.00 0.00 0.00", "Hf 0.57 2.29 0.75", "Hf 0.44 -1.06 -2.30", "Zr -2.39 -0.96 0.48", "O -0.86 -2.24 -1.16", "O -1.29 -0.04 2.44", "O 2.32 -0.01 -1.66", "O -1.11 -2.29 1.37", "O 0.79 1.27 2.54", "O 2.66 1.02 0.89", "O 1.65 -2.34 -0.90", "O 1.54 -1.85 1.80", "O -0.35 0.71 -2.90", "O -0.88 2.76 -0.94", "Zr 2.93 -0.87 0.20", "O -2.88 0.06 -1.43", "Hf 0.45 -0.69 3.24", "Hf 0.38 -3.32 0.50", "O 1.70 2.85 -0.82", "O -3.13 0.80 1.14", "Zr -2.19 1.75 -2.34", "O -0.95 3.17 1.76", "Zr -2.26 1.67 2.93", "Zr 2.95 1.77 -2.38", "O -3.49 -2.32 -0.72", "O -0.85 -1.97 -3.73", "O 1.73 3.51 1.81", "O 1.70 -1.99 -3.54", "Zr 2.87 1.75 2.84", "O -3.55 -1.93 1.94", "O 2.48 -0.04 3.74"], "highest_saddle": ["Br 0.00 0.00 0.00", "Zr 1.22 1.66 -1.34", "Hf -1.86 -1.49 -0.73", "Zr 1.05 -1.45 1.84", "O 0.24 0.31 2.60", "O -2.45 -0.32 1.07", "O -0.36 2.59 0.70", "O -0.36 -2.63 0.64", "O 2.06 -0.15 -1.83", "Hf -1.57 1.36 1.97", "O -2.41 0.28 -1.62", "O 0.10 0.52 -2.89", "O -0.35 -2.27 -1.97", "O 2.86 -0.27 1.08", "O 2.24 2.43 0.31", "O 2.21 -2.63 0.43", "O -0.25 2.89 -2.12", "O -2.82 2.36 0.38", "Hf 3.59 -1.08 -0.71", "Zr 1.11 -1.16 -3.51", "Zr 1.00 -3.64 -0.98", "Hf -1.63 1.41 -3.33", "O -0.27 -2.34 3.30", "O 2.21 -2.49 -2.32", "O -2.93 -2.78 0.41", "Hf -1.54 3.76 -0.63", "O -0.29 2.72 3.26", "Zr 1.00 3.80 1.65", "O 3.98 0.91 -1.26", "Hf 3.53 1.42 1.96", "O -2.29 0.37 3.71", "O -2.90 -2.37 -2.29", "O 2.42 2.83 -2.40", "Zr -4.11 1.37 -0.98", "Hf -1.56 -3.68 2.00"]}, "notes_on_the_results": {"doubts": ["In r²SCAN a form with the displaced host atom further from the guest, or the host further rearranged, lies up to 0.6 eV below the lowest compact form. It isn't the zero here, so the barrier may be too low by that much, or the defect may break up before it travels."]}, "warnings_in_any_run_including_those_set_aside": {"cutoff_below_recommended": "The cutoff of 420 eV is below the recommended 500 eV.", "changed_orbitals": "An atom's p, d or f electrons moved to other orbitals or atoms between two SCF runs.", "neb_end_point": "The last end point is at least 0.036 eV higher than another geometry on the same side of the energy maximum, so the barrier from this end point is underestimated.", "lost_moment": "An atom or the cell lost its initial magnetic moment."}, "run_times": ["a first look at one charge, with several r²SCAN relaxations side by side, in our DFT code (97 atoms): 379 s on 16 vCPUs (AMD EPYC).", "a stretch of the search, which is many r²SCAN relaxations and elastic bands, in our DFT code, 7 runs (97 to 241 atoms): 3,295 to 6,580 s each on 16 vCPUs (AMD EPYC).", "r²SCAN single point, in our DFT code, 2 runs (97 atoms): 31 to 32 s each on 16 vCPUs (AMD EPYC).", "r²SCAN single point, at the higher cutoff and on the finer mesh, in our DFT code, 7 runs (241 atoms): 84 to 104 s each on 16 vCPUs (AMD EPYC).", "relaxations in r²SCAN and then in HSE06, in our DFT code, 2 runs (97 atoms): 94 to 115 s each on 16 vCPUs (AMD EPYC).", "elastic bands in r²SCAN and then in HSE06, with their ends' relaxations, in our DFT code, 5 runs (97 atoms): 445 to 837 s each on 16 vCPUs (AMD EPYC).", "HSE06 single point, in our DFT code (97 atoms): 79 s on 16 vCPUs (AMD EPYC).", "r²SCAN single points that test a closed shell against spin-polarised states, in our DFT code, 3 runs (97 to 241 atoms): 74 to 207 s each on 16 vCPUs (AMD EPYC)."]}